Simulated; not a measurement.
{"formula": "K3MgIn3Br8", "space_group": "R-3m", "property": "orbital make-up of the electronic states", "method": {"name": "r²SCAN+rVV10, with Löwdin's projections of the states", "program": "our DFT code", "known_error": "In our tests on 61 crystals, our DFT code and VASP agreed within 0.05 eV on a centre and 1 point on a share nine times in ten, but another choice of orbitals often changes a share by 10 to 60% of itself, and typically moves a centre by 0.1 eV, or by 0.3 for an early metal's d and 0.7 for a metal's p."}, "notes": ["Our DFT code projects the states on free atoms' orbitals, made orthogonal by Löwdin's method, and our own script averages over energy, so counts and shares are approximate.", "A shell's centre is the mean energy of the middle 80% of its filled states, over all its element's atoms, and its marks are the means around their 10% and 90% points. Its count includes its share of the bonds, so a formally empty shell has one too.", "Energies are from the valence-band top, and states are counted down to −17 eV. A shell may have gaps between its marks, so its centre is a mean and needn't be a level. Weight in a distant band can pull a mark far out, and the centre too.", "The shares of the highest filled and the lowest empty state are means over any states that are degenerate with them. Those within 0.3 eV can differ, since a flatter band nearby can outweigh that state.", "The rest of the states lies in shells that aren't named, such as most elements' outer s, or in no orbital, as between the atoms. Most metals' empty p shells aren't projected on, so their neighbours' counts and shares take in part of that weight.", "These states are calculated without spin–orbit coupling, which would split Br 4p and In 5p.", "The remaining notes are on the crystal's structure and ground state.", "The gap of a halide in r²SCAN+rVV10 is typically 25 to 35% too narrow, by our tests."], "values": {"filled_shells": {"K 3p": {"electrons_per_atom": 6.0, "centre_eV": -12.96, "lower_mark_eV": -13.1, "upper_mark_eV": -12.9}, "In 5s": {"electrons_per_atom": 1.9, "centre_eV": -2.3, "lower_mark_eV": -4.2, "upper_mark_eV": -0.2}, "In 5p": {"electrons_per_atom": 0.8, "centre_eV": null, "lower_mark_eV": null, "upper_mark_eV": -2.0}, "Br 4p": {"electrons_per_atom": 5.6, "centre_eV": -2.26, "lower_mark_eV": -3.6, "upper_mark_eV": -1.3}}, "shares_within_0.3_eV_of_the_valence_band_top_percent": {"Br 4p": 54, "In 5s": 44, "the rest": 2}, "shares_within_0.3_eV_of_the_conduction_band_bottom_percent": {"In 5p": 75, "Br 4p": 7, "In 5s": 1, "the rest": 17}, "shares_of_the_highest_filled_state_percent": {"Br 4p": 59, "In 5s": 39, "the rest": 1}, "shares_of_the_lowest_empty_state_percent": {"In 5p": 61, "Br 4p": 1, "the rest": 37}}, "structure": {"cell": {"a": 9.118, "c": 22.707}, "sites": [["K", "9d", 0.5, 0, 0.5], ["Mg", "3b", 0, 0, 0.5], ["In", "9e", 0.5, 0, 0], ["Br", "6c", 0, 0, 0.2478], ["Br", "18h", 0.1406, 0.8594, 0.5692]], "relaxed_in": "r²SCAN+rVV10", "starting_structure": "a calculated one from the Alexandria database"}, "ground_state": {"method": "r²SCAN+rVV10", "program": "our DFT code", "energy_above_hull_meV_per_atom": 62, "magnetic_order": "none"}, "notes_on_the_results": {"notes": ["Part of In 5p lies far down, among the s bands, which pull its lower mark down to −14.5 eV, and can pull its centre too, which comes out at −4.28 eV, so neither is given as a value.", "The highest energy at which K 3p holds most of the states is −12.80 eV, and the next band begins 8.35 eV above that."]}, "run_times": {"this_property": ["Our DFT code, r²SCAN+rVV10 single point with density of states (15 atoms, 4×4×4 k-mesh, 8×8×8 k-mesh for the density of states): 54 s on 16 vCPUs (Intel Xeon)."]}}